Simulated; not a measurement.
{"property": "capture of carriers at a defect's level", "host": "silicon", "formula": "Si", "space_group": "Fd-3m", "defect": "Ir on a site of Si", "symbol": "Ir_Si", "level": "(+1/0)", "series": ["Capture at the levels of Ir_Si in silicon", "Capture at the (+1/0) level of Ir_Si in silicon, alone and with a neighbouring defect", "Capture at the (+1/0) level of defects on a site of Si in silicon", "Capture at the (+1/0) level of Ir on a group-IV site, in several hosts"], "method": "Every value is calculated by DFT, and not measured, in our plane-wave PAW DFT code. Each is under its method's name: the screened hybrid HSE06; DD-r²SCAN, which is r²SCAN with a share of 1/ε∞ = 0.089 of unscreened exact exchange; the middle-range hybrid HISS; or plain r²SCAN, whose gap is too narrow. The cell has 216 sites, on r²SCAN's lattice, with a shifted 2×2×2 k-mesh and smooth cutoffs centred on 330 eV (HSE06 and HISS) and 570 eV (DD-r²SCAN and r²SCAN). Each charge's start came from a search of many sites, shapes and spins in r²SCAN and HSE06. HSE06 relaxed those starts. To find two states that a downhill path joins, one charge's structure is then given the other charge and relaxed. Each method relaxed both states at those spins, and followed each along the line through the minima, with closed shells kept unpolarised. Lower electronic states were searched for at both minima's structures, and not at the other points. The points take a looser SCF tolerance than the default, which moved a test's energy by under 0.2 meV. Where the carrier leaves its orbital on the defect, the difference of the two curves is extended as a straight line. Levels have Kumagai and Oba's correction (Phys. Rev. B 89, 195205), and count from that method's own band edges. Cross-sections follow Alkauskas, Yan and Van de Walle (Phys. Rev. B 90, 075202), on each method's anharmonic curves. All take HSE06's electron–phonon coupling with the bands within 26 meV of the edge, uncorrected for the cell's charge, and a point charge's Sommerfeld factor at HSE06's harmonic mean mass. That analysis is by our own code. There is no spin–orbit coupling, dispersion term, vibrational entropy or narrowing of the gap by vibrations.", "lab_check": {"result": "This kind missed most of the marks that were set before it was compared with measurements. Only its levels passed. The figures are HSE06's, mostly for Si, Ge and GaN, and no gate oxide or silicon nitride was checked.", "levels": "Passed in HSE06 and DD-r²SCAN, and missed in the other two. 55 of 57 were found, and missed by 0.13 eV on average (10% of the gap), and by up to 0.67. DD-r²SCAN's missed by 0.13, HISS's by 0.18 and r²SCAN's by 0.28. Differences within a host missed by 0.14 eV, which is 90% of their mean size, though those over 0.2 eV had the right sign in 93% of pairs. The only three in oxides (Ga₂O₃ and ZnO) were all about 0.4 eV too shallow (34 to 71% of their depth). HSE06's gaps of GaN and AlN are 8% too narrow, and the other hybrids' 5 to 16% too wide. Oxides' gaps may be further off.", "relaxation_energies": "Missed. 20 were too large by 0.17 eV on average (53% of the measured mean), as an offset and not a factor, and the other hybrids' were larger still. In GaN about 0.07 eV of that comes from how the measured ones are defined. Changes within a host were good to 28%, and those over 0.1 eV had the right sign in 96% of pairs. Ten phonon energies were 37% too low, largely as they leave out the ions beyond the cell.", "light": "Missed. All 16 energies were too low, by 0.45 eV on average (17%; DD-r²SCAN's missed by 12% and HISS's by 11%) and by up to 1.3 in ZnO, though changes over 0.2 eV within a host all had the right sign. Ten widths in GaN were within 11% on average, but their order was unreliable.", "cross_sections": "Missed badly. 30 of 44 got a value. The 16 that release under three times their relaxation energy were off by a median factor of 10, and by up to 10⁵. The other 14 were off by a median factor of about 6,000, and by up to 10¹⁰ or more, nearly all too low, as were all 7 at attractive centres.", "barriers": "Missed. The cross-sections' own had a value for only 11, which missed by 0.02 eV on average, or as much as their size. Of the 16 classical barriers on the curves, 8 were under 0.1 eV, and the rest were 0.12 to 2.3 eV. So a high barrier or a small cross-section here doesn't show that the real capture is slow."}, "known_error": "A random sample, of 69 levels of 25 defects, was repeated in HSE06 in a cell about twice as large, at one k-point. In gaps over 2 eV the levels moved by 0.3% of the gap on average, the relaxation energies by 1.5% of their mean and the barriers by 5% of theirs. In narrower gaps those were 1.3%, 7% and 27%, the last mostly in a few cases. Cross-sections typically moved under twofold, but at worst by over 10⁵ (in Ge). By the later, fuller set of those repeats, about one in nine distances between the minima, and one in seven Huang–Rhys factors, moved by 10% or more. Searching 26 crossings in all coordinates changed their barriers by about 20% of their mean, and lowered 5 by over 0.1 eV. In a small cell, VASP's HSE06 repeated 172 sums of the two relaxation energies to 0.3% of their mean in the wider gaps, and to 0.5% in the narrower. In one more it ended in another electronic state, and was 55% higher. A barrier that rests on an extended curve is rough. Searching 47 defects again, with three times the random moves, found a state that was over 0.1 eV lower at 5 of their 154 stable charges (3%), all in oxides.", "definitions": "Q is the mass-weighted distance along the straight line from the higher charge's minimum (x = 0) to the lower's (x = 1). A charge's relaxation energy is its energy at the other's structure above its own minimum. Its phonon energy is from the cell's curvature along Q about that minimum, and its Huang–Rhys factor counts the phonons in its relaxation. A barrier on the curves is the least classical energy at which the two states meet, with the carrier at its band's edge. Tunnelling or a crossing off the line can make a real activation energy far lower, and a repulsive centre's field adds to it. Marcus's is (released − λ)²/4λ, for the mean relaxation energy λ, where the two are within twofold. A capture is inverted if it releases more than the final charge's relaxation energy. Light's energies are vertical ones, between the level and that band's edge. They're given where they lie in the gap and both charges keep the carrier on the defect, and don't show that it glows. A width is at half height, for a Gaussian. It takes one vibration along the line for all those in the cell, and so is narrower than they would give wherever soft and stiff ones both take part. A cross-section is for direct capture by many phonons alone, into one final structure, and is the coefficient over √(3kT/m), with the density-of-states mass. It leaves out capture through excited or hydrogen-like states, other vibrations, Auger capture and light, so a real one can be far larger. The carrier is taken to be in its band, though many oxides trap holes by themselves. A host's atom between the sites, with an empty site beside it, has sometimes just swung aside by about 1 Å, with its bonds whole. A small v is a vacancy.", "notes_with_values_in_HSE06_unless_they_name_another_method": ["Some of these results are doubtful; see the notes after them."], "band_gap_eV": {"HSE06": 1.14, "DD-r²SCAN": 1.15, "HISS": 1.42, "r²SCAN": 0.77}, "level_above_valence_band_eV": {"HSE06": 0.6, "DD-r²SCAN": 0.58, "HISS": 0.71, "r²SCAN": 0.44}, "distance_between_the_minima_u½Å": {"HSE06": 2.25, "DD-r²SCAN": 2.1, "HISS": 2.19, "r²SCAN": 2.0}, "longest_move_of_an_atom_Å": {"HSE06": 0.13, "DD-r²SCAN": 0.12, "HISS": 0.12, "r²SCAN": 0.11}, "states": [{"charge": 1, "net_spin_μB": 0, "structure_in_HSE06": "One Ir lies on a 4-fold site of Si, with 4 Si at 2.33 Å.", "relaxation_energy_eV": {"HSE06": 0.15, "DD-r²SCAN": 0.14, "HISS": 0.16, "r²SCAN": 0.12}, "phonon_energy_meV": {"HSE06": 16, "DD-r²SCAN": 16, "HISS": 17, "r²SCAN": 16}, "Huang_Rhys_factor": {"HSE06": 9.4, "DD-r²SCAN": 8.4, "HISS": 9.6, "r²SCAN": 7.5}}, {"charge": 0, "net_spin_μB": 1, "structure_in_HSE06": "One Ir lies on a 4-fold site of Si, with 4 Si at 2.31 to 2.34 Å.", "relaxation_energy_eV": {"HSE06": 0.15, "DD-r²SCAN": 0.14, "HISS": 0.17, "r²SCAN": 0.07}, "phonon_energy_meV": {"HSE06": 16, "DD-r²SCAN": 17, "HISS": 17, "r²SCAN": 16}, "Huang_Rhys_factor": {"HSE06": 9.5, "DD-r²SCAN": 8.5, "HISS": 9.7, "r²SCAN": 4.6}}], "electron_capture": {"reaction": "Ir_Si(+1) + e⁻ → Ir_Si(0)", "centre": "attractive", "energy_released_eV": {"HSE06": 0.54, "DD-r²SCAN": 0.57, "HISS": 0.71, "r²SCAN": 0.34}, "barrier_rests_on_an_extended_curve_in": "HSE06, DD-r²SCAN and HISS", "barrier_on_the_curves_eV": {"HSE06": 0.27, "DD-r²SCAN": 0.34, "HISS": 0.46, "r²SCAN": "not found, as the level stops moving"}, "Marcus's_barrier_eV": {"HSE06": 0.25, "DD-r²SCAN": 0.32, "HISS": 0.45, "r²SCAN": 0.15}, "emitted_light_eV": {"HSE06": 0.39, "DD-r²SCAN": 0.42, "HISS": 0.54, "r²SCAN": 0.27}, "its_width_at_0_K_eV": {"HSE06": 0.11, "DD-r²SCAN": 0.11, "HISS": 0.13}, "absorbed_light_that_frees_the_carrier_eV": {"HSE06": 0.69, "DD-r²SCAN": 0.71, "HISS": 0.88, "r²SCAN": 0.46}, "doubts_on_the_cross_section": "In HSE06 the capture releases over three times its relaxation energy, where one vibration gives far too little, and other routes usually take over. An attractive centre often captures much faster through its hydrogen-like states.", "direct_multiphonon_cross_section_at_300_K_cm²": {"HSE06": 1.8e-17, "DD-r²SCAN": 2.5e-18, "HISS": 7.9e-20}, "its_range_among_the_hybrids_in_decades": 2.4, "in_HSE06": {"coupling_eV_per_u½Å": 0.0098, "coupling_taken_at": "Ir_Si(0)", "Sommerfeld_factor_at_300_K": 7.4, "coefficient_at_300_K_cm³_per_s": 3.7e-10, "cross_section_cm²": {"150 K": 2.7e-19, "450 K": 1.4e-16}, "its_activation_energy_near_300_K_eV": 0.15}}, "hole_capture": {"reaction": "Ir_Si(0) + h⁺ → Ir_Si(+1)", "centre": "neutral", "energy_released_eV": {"HSE06": 0.6, "DD-r²SCAN": 0.58, "HISS": 0.71, "r²SCAN": 0.44}, "barrier_rests_on_an_extended_curve_in": "DD-r²SCAN, HISS and r²SCAN", "barrier_on_the_curves_eV": {"HSE06": 0.59, "DD-r²SCAN": 0.65, "HISS": 0.79, "r²SCAN": 0.3}, "Marcus's_barrier_eV": {"HSE06": 0.33, "DD-r²SCAN": 0.35, "HISS": 0.44, "r²SCAN": 0.29}, "emitted_light_eV": {"HSE06": 0.45, "DD-r²SCAN": 0.44, "HISS": 0.54, "r²SCAN": 0.31}, "its_width_at_0_K_eV": {"HSE06": 0.11, "DD-r²SCAN": 0.11, "HISS": 0.12, "r²SCAN": 0.1}, "absorbed_light_that_frees_the_carrier_eV": {"HSE06": 0.75, "DD-r²SCAN": 0.72, "HISS": 0.88, "r²SCAN": 0.51}, "doubts_on_the_cross_section": "In HSE06 the capture releases over three times its relaxation energy, where one vibration gives far too little, and other routes usually take over. The coupling is that of one of several orbitals of nearly the same energy, so the carrier's own may differ.", "direct_multiphonon_cross_section_at_300_K_cm²": {"HSE06": 1.3e-20, "DD-r²SCAN": 6.1e-21, "HISS": 1.4e-22, "r²SCAN": 7.2e-18}, "its_range_among_the_hybrids_in_decades": 2.0, "in_HSE06": {"coupling_eV_per_u½Å": 0.014, "coupling_taken_at": "Ir_Si(+1)", "Sommerfeld_factor_at_300_K": 1.0, "coefficient_at_300_K_cm³_per_s": 2e-13, "cross_section_cm²": {"150 K": 2.9e-23, "450 K": 4.3e-19}, "its_activation_energy_near_300_K_eV": 0.23}}, "agreement_between_methods": {"the_level_lies": {"in the gap's upper half": "HSE06, DD-r²SCAN and r²SCAN", "in the gap's lower half": "HISS"}, "the_lower_barrier_on_the_curves_is": {"the electron's": "HSE06, DD-r²SCAN and HISS"}, "the_electron's_capture_is": {"inverted": "HSE06, DD-r²SCAN, HISS and r²SCAN"}, "the_hole's_capture_is": {"inverted": "HSE06, DD-r²SCAN, HISS and r²SCAN"}, "range_of_λ_among_the_hybrids_as_percent_of_its_mean": 17}, "atoms_in_HSE06": {"orbital_that_takes_the_carrier": "By Löwdin's projections at x = 0.5 and one k-point, which can make like atoms differ, it has 27% on Si4 (mostly p) and 19% on Ir1 (mostly d), and 8% on the half of the atoms that is furthest from the defect.", "bonds_and_near_distances_that_change_most_Å_from_+1_to_0": ["Si6–Si4 2.375 → 2.349", "Si7–Si4 2.375 → 2.350", "Si5–Si4 2.375 → 2.352", "Si9–Si1 2.375 → 2.352", "Si8–Si3 2.375 → 2.353", "Si3–Ir1 2.328 → 2.308"], "columns": "atom | place at x = 0, in Å from the defect's middle | move to x = 1, in Å | moments at x = 0 and 1, in μB", "nearest_atoms": ["Ir1 | 0.00 0.00 0.00 | 0.07 0.07 -0.06 | 0.00 0.27", "Si1 | -1.34 1.34 1.34 | 0.01 -0.10 -0.01 | 0.00 0.05", "Si2 | -1.34 -1.34 -1.34 | 0.01 0.01 0.09 | 0.00 0.04", "Si3 | 1.34 -1.34 1.34 | -0.10 0.01 -0.01 | 0.00 0.05", "Si4 | 1.34 1.34 -1.34 | 0.07 0.07 -0.08 | 0.00 0.14", "Si5 | 2.72 2.72 0.02 | 0.03 0.02 -0.03 | 0.00 0.02", "Si6 | 2.72 -0.02 -2.72 | 0.03 0.03 -0.03 | 0.00 0.02", "Si7 | -0.02 2.72 -2.72 | 0.03 0.03 -0.03 | 0.00 0.02", "Si8 | -0.02 -2.72 2.72 | 0.00 -0.02 0.02 | 0.00 0.04", "Si9 | -2.72 -0.02 2.72 | -0.02 0.00 0.02 | 0.00 0.04"]}, "curves_in_HSE06": {"columns": "x | Q in u½Å | the cell's energy in eV above its own minimum, of Ir_Si(+1) | of Ir_Si(0). Brackets mark a point that the curve leaves out, as one charge's electrons are changing their state there or before it, and a dash one that wasn't obtained.", "points": ["-4.11 | -9.27 | 2.574 | –", "-2.98 | -6.70 | 1.386 | –", "-1.95 | -4.39 | 0.600 | –", "-0.96 | -2.16 | 0.144 | (0.244)", "0.00 | 0.00 | 0.000 | 0.153", "0.25 | 0.56 | 0.010 | 0.087", "0.50 | 1.13 | 0.038 | 0.039", "0.75 | 1.69 | 0.085 | 0.010", "1.00 | 2.25 | 0.150 | 0.000", "1.95 | 4.38 | 0.550 | 0.144", "2.92 | 6.58 | 1.209 | 0.608", "3.90 | 8.77 | (2.131) | 1.408", "4.90 | 11.03 | (3.386) | 2.602"]}, "host_crystal": {"primitive_cell_Å": ["0.0000 2.7221 -2.7221", "-2.7221 -2.7221 0.0000", "0.0000 2.7221 2.7221"], "supercell_matrix": [[-3, -6, -3], [-3, 0, 3], [-3, 0, -3]], "nearest_image_Å": 16.3, "means_over_directions_in_HSE06": {"optical_permittivity": 11.22, "static_permittivity": 11.2}, "masses_of_one_band_and_valley_in_HSE06": {"electron": {"density_of_states": 0.32, "harmonic_mean": 0.26}, "hole": {"density_of_states": 0.57, "harmonic_mean": 0.22}}}, "notes_on_the_results": {"notes_with_values_in_HSE06_unless_they_name_another_method": ["In r²SCAN the level stops moving along the line before it reaches the conduction band. An excited state, which an extended curve may follow, or other motions could still take it there, so this doesn't show that electrons are captured slowly.", "In r²SCAN the carrier changes its orbital on the defect between the minima. The curves keep to one orbital, so barriers beyond that change are less sure."]}, "run_times": ["HSE06 relaxation and search for lower electronic states in our DFT code, 3 runs (216 atoms): 35 to 43 s each on one H100.", "HSE06 in our DFT code: both charges' relaxations, the points of both curves, and the searches for lower electronic states (216 atoms): 421 s on one H100.", "HSE06 relaxation of the perfect supercell, and band edges in the primitive cell, in our DFT code (216 atoms): 14 s on one H100.", "HSE06 electron–phonon couplings with the band edges in our DFT code (216 atoms): 259 s on one H100.", "DD-r²SCAN in our DFT code: both charges' relaxations, the points of both curves, and the searches for lower electronic states (216 atoms): 1,016 s on one H100.", "DD-r²SCAN relaxation of the perfect supercell, and band edges in the primitive cell, in our DFT code (216 atoms): 26 s on one H200.", "HISS in our DFT code: both charges' relaxations, the points of both curves, and the searches for lower electronic states (216 atoms): 380 s on one H100.", "HISS relaxation of the perfect supercell, and band edges in the primitive cell, in our DFT code (216 atoms): 37 s on one H200.", "r²SCAN in our DFT code: both charges' relaxations, the points of both curves, and the searches for lower electronic states (216 atoms): 5,252 s on 32 vCPUs (Intel Xeon).", "r²SCAN relaxation of the perfect supercell, and band edges in the primitive cell, in our DFT code (216 atoms): 57 s on 32 vCPUs (AMD EPYC)."]}